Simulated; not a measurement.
{"formula": "C4H2Cl2N4O3", "space_group": "P2_1/c", "property": "Bader charges", "method": {"name": "r²SCAN+rVV10, with Bader's analysis of the density", "program": "our DFT code", "known_error": "In our tests on over 100 crystals, our DFT code's and VASP's mean charges of an element differed by 0.01 e in the median, and by about 0.3 e at most, in perchlorates, where our DFT code's match a calculation with all the electrons."}, "notes": ["Sites are numbered by element in the order of the structure's list, and are given only where an element's atoms differ by 0.05 e or more.", "A Bader charge is not an oxidation state: in a salt it's usually smaller, and in an alloy it also counts how the atoms share the space.", "Our own script averages the atoms' charges, and gives any maximum of the density on a bond between two like atoms of a non-metal or metalloid to those atoms.", "The remaining notes are on the crystal's structure and ground state.", "In a crystal of molecules, the gap in r²SCAN+rVV10 was typically 35 to 45% narrower than by G₀W₀ in our tests."], "structure": {"cell": {"a": 8.023, "b": 11.23, "c": 10.717, "beta": 128.44}, "sites": [["C", "4e", 0.0536, 0.223, 0.0447], ["C", "4e", 0.076, 0.6733, 0.9895], ["C", "4e", 0.2419, 0.6252, 0.1431], ["C", "4e", 0.3288, 0.6667, 0.3025], ["H", "4e", 0.1385, 0.0756, 0.857], ["H", "4e", 0.3944, 0.5733, 0.5911], ["O", "4e", 0.1693, 0.0906, 0.9597], ["O", "4e", 0.199, 0.5148, 0.9634], ["O", "4e", 0.408, 0.6392, 0.5393], ["N", "4e", 0.0468, 0.1858, 0.929], ["N", "4e", 0.0519, 0.604, 0.8813], ["N", "4e", 0.3201, 0.5958, 0.3909], ["N", "4e", 0.3148, 0.5292, 0.1241], ["Cl", "4e", 0.2026, 0.1619, 0.2318], ["Cl", "4e", 0.4438, 0.6943, 0.8574]], "relaxed_in": "r²SCAN+rVV10", "starting_structure": "a measured one from the Crystallography Open Database"}, "values": {"mean_charges_e": {"C": 0.77, "H": 0.63, "O": -0.6, "N": -0.55, "Cl": -0.15}, "charges_of_unlike_sites_e": {"C1": 0.87, "C2": 0.65, "C3": 0.66, "C4": 0.89, "O1": -0.74, "O2": -0.34, "O3": -0.72, "N1": -0.56, "N2": -0.54, "N3": -0.6, "N4": -0.52}, "mean_basin_volumes_Å3": {"C": 7.4, "H": 2.3, "O": 14.4, "N": 13.7, "Cl": 28.2}}, "ground_state": {"method": "r²SCAN+rVV10", "program": "our DFT code", "energy_above_hull_meV_per_atom": 591, "magnetic_order": "none"}, "run_times": {"this_property": ["Our DFT code, r²SCAN+rVV10 single point with Bader charges (60 atoms, 60 k-points): 51 s on 16 vCPUs (Intel Xeon)."]}}